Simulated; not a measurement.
{"material": "amorphous TiO₂ on GaSb", "family": "amorphous insulators on silicon, germanium and other cubic channels", "design": {"channel": "GaSb", "host": "Ti", "guest": null, "share": 0.5, "nitrogen": 0}, "what": "one periodic stack of amorphous TiO₂ and GaSb(001), with two interfaces", "formula": "Ga48Ti52O116Sb40", "method": "A stack is periodic, with two abrupt interfaces on GaSb(001), and has no native oxide, interlayer, hydrogen or fixed charge. Both of the channel's faces end in Ga. The insulator has just enough extra anions to take the electrons of the faces' cut bonds. The insulator was melted and quenched between the faces by the learned potential PET-MAD, with every mass set to 25 u, under restraints that keep the channel whole, its back bonds free of anions, the anions apart and the film unpolarised. Then r²SCAN relaxed it for up to about eight steps at one k-point, with the channel's inner planes held, and lined up the two sides by the potentials at their atoms. The insulator's edges are medians over 6 cells of the glass alone, which PET-MAD quenched and r²SCAN relaxed. They are from PBE0 with 1/ε∞ of exact exchange, in one snapshot of PET-MAD's zero-point and 300 K vibrations. The channel's edges are HSE06's at r²SCAN's lattice, with the valence edge raised as spin–orbit coupling raises r²SCAN's. The code is our DFT code, but for the channel's lattice and spin–orbit shift and the glass's ε∞, which are VASP's.", "check_against_measurements": {"summary": "This method failed its check, against internal photoemission from one group on 12 channels and photoemission from seven groups on silicon. Between channels, a change in the insulator's conduction edge over the channel's valence edge was 0.68 eV off (root mean square), where 0.5 was allowed and predicting no change gives 0.70. A change of insulator was 0.69 eV off for electrons, against 0.64, and 0.87 for holes, against 0.92. Without silica, both were about twice as far off as predicting no change. Against internal photoemission, the conduction edges of insulators other than silica lay 0.5 eV too low on silicon, on average, and 0.5 eV too high on germanium. Barriers for holes were 0.7 eV too high on average, and Al₂O₃'s and HfO₂'s on silicon 0.9 to 2.3 eV too high. Nine of the alloy channels weren't compared, SiGe among them. The channel's gap, which the barrier for electrons subtracts, is unchecked, as are the density, the permittivity and the bonds.", "properties": {}}, "caveats": ["The potential feels no long-range field, and it sets where the ions near the interface end up, and so the interface's dipole. Melting eight pairs again in r²SCAN moved their mean barriers by up to 0.7 eV, and the standard errors leave that out.", "A stack has a gap if r²SCAN gives it over 0.3 eV at its one k-point. The others are averaged in, and the mean is unsound if they are the majority.", "By our own rule, a cell is partly crystallised if its cations' strongest Bragg peak is over half a perfect crystal's. Glassy ones have 0.15 to 0.4 of it, and some lie between.", "The hybrid's gaps of these glasses can miss those of real films by about 2 eV either way. Silica's is 9.9 eV against a measured 8.9 (Afanas'ev and Stesmans, 2000)."], "this_stack": {"electron_barrier_ev": 0.598, "hole_barrier_ev": 3.545, "r2scan_gap_at_one_k_point_ev": 0.648}, "mean_of_all_stacks": {"electron_barrier_ev": 0.767, "hole_barrier_ev": 3.377, "percent_with_a_gap": 100.0}, "partly_crystallised": false, "strongest_bragg_peak_of_the_cations": 0.266, "mean_atom_of_the_channel_faces": {"bonds_to_insulator_anions": 1.938, "bonds_to_insulator_cations": 0.062, "bonds_along_the_face": 0.0, "share_with_under_four_bonds": 0.062}, "largest_force_left_ev_angstrom": 0.352, "quench_ps": 14.4, "structure_from_learned_potential": {"lattice_angstrom": [[12.272, 0.0, 0.0], [0.0, 12.272, 0.0], [0.0, 0.0, 32.102]], "sites_fractional": [["Ga", 0.985, 0.0249, 0.4816], ["Ga", 0.2653, 0.2371, 0.4746], ["Ga", 0.9659, 0.4717, 0.4766], ["Ga", 0.2865, 0.7908, 0.4804], ["Ga", 0.4718, 0.0063, 0.4762], ["Ga", 0.7653, 0.2887, 0.4785], ["Ga", 0.526, 0.5454, 0.4859], ["Ga", 0.7234, 0.729, 0.4815], ["Sb", 0.1252, 0.3698, 0.4322], ["Sb", 0.3803, 0.1299, 0.4205], ["Sb", 0.1225, 0.887, 0.4372], ["Sb", 0.3812, 0.6375, 0.4324], ["Sb", 0.6189, 0.3933, 0.4331], ["Sb", 0.8666, 0.1391, 0.4297], ["Sb", 0.621, 0.8804, 0.4354], ["Sb", 0.8726, 0.6298, 0.4322], ["Ga", 0.0027, 0.2514, 0.3824], ["Ga", 0.2449, 0.9964, 0.3825], ["Ga", 0.0039, 0.7558, 0.3859], ["Ga", 0.2505, 0.5007, 0.3855], ["Ga", 0.5102, 0.2623, 0.3813], ["Ga", 0.7498, 0.001, 0.3846], ["Ga", 0.5039, 0.7553, 0.383], ["Ga", 0.7502, 0.5047, 0.3835], ["Sb", 0.125, 0.125, 0.3345], ["Sb", 0.375, 0.375, 0.3345], ["Sb", 0.125, 0.625, 0.3345], ["Sb", 0.375, 0.875, 0.3345], ["Sb", 0.625, 0.125, 0.3345], ["Sb", 0.875, 0.375, 0.3345], ["Sb", 0.625, 0.625, 0.3345], ["Sb", 0.875, 0.875, 0.3345], ["Ga", 0.0, 0.0, 0.2867], ["Ga", 0.25, 0.25, 0.2867], ["Ga", 0.0, 0.5, 0.2867], ["Ga", 0.25, 0.75, 0.2867], ["Ga", 0.5, 0.0, 0.2867], ["Ga", 0.75, 0.25, 0.2867], ["Ga", 0.5, 0.5, 0.2867], ["Ga", 0.75, 0.75, 0.2867], ["Sb", 0.125, 0.375, 0.2389], ["Sb", 0.375, 0.125, 0.2389], ["Sb", 0.125, 0.875, 0.2389], ["Sb", 0.375, 0.625, 0.2389], ["Sb", 0.625, 0.375, 0.2389], ["Sb", 0.875, 0.125, 0.2389], ["Sb", 0.625, 0.875, 0.2389], ["Sb", 0.875, 0.625, 0.2389], ["Ga", 0.0, 0.25, 0.1911], ["Ga", 0.25, 0.0, 0.1911], ["Ga", 0.0, 0.75, 0.1911], ["Ga", 0.25, 0.5, 0.1911], ["Ga", 0.5, 0.25, 0.1911], ["Ga", 0.75, 0.0, 0.1911], ["Ga", 0.5, 0.75, 0.1911], ["Ga", 0.75, 0.5, 0.1911], ["Sb", 0.125, 0.125, 0.1434], ["Sb", 0.375, 0.375, 0.1434], ["Sb", 0.125, 0.625, 0.1434], ["Sb", 0.375, 0.875, 0.1434], ["Sb", 0.625, 0.125, 0.1434], ["Sb", 0.875, 0.375, 0.1434], ["Sb", 0.625, 0.625, 0.1434], ["Sb", 0.875, 0.875, 0.1434], ["Ga", 0.0044, 0.994, 0.0967], ["Ga", 0.2501, 0.2503, 0.0951], ["Ga", 0.9986, 0.5014, 0.0926], ["Ga", 0.2449, 0.752, 0.0927], ["Ga", 0.4965, 0.0031, 0.0954], ["Ga", 0.7514, 0.2498, 0.0947], ["Ga", 0.4958, 0.5029, 0.0957], ["Ga", 0.7473, 0.7517, 0.0967], ["Sb", 0.1294, 0.3719, 0.0445], ["Sb", 0.3723, 0.1243, 0.0474], ["Sb", 0.1174, 0.8758, 0.0436], ["Sb", 0.3624, 0.6158, 0.045], ["Sb", 0.6237, 0.3791, 0.0506], ["Sb", 0.8857, 0.1217, 0.0505], ["Sb", 0.6261, 0.8808, 0.0484], ["Sb", 0.8621, 0.6269, 0.0479], ["Ga", 0.0504, 0.2018, 0.0025], ["Ga", 0.2369, 0.0168, 0.9975], ["Ga", 0.9541, 0.7752, 0.9998], ["Ga", 0.2776, 0.4567, 0.992], ["Ga", 0.4788, 0.2763, 0.0051], ["Ga", 0.7718, 0.9894, 0.0026], ["Ga", 0.5346, 0.7092, 0.0144], ["Ga", 0.7158, 0.5235, 0.0001], ["O", 0.7673, 0.9275, 0.6689], ["Ti", 0.4508, 0.1746, 0.8642], ["Ti", 0.6605, 0.814, 0.6616], ["Ti", 0.9677, 0.6298, 0.6004], ["O", 0.415, 0.2756, 0.8226], ["O", 0.5518, 0.3368, 0.6626], ["Ti", 0.2376, 0.8407, 0.9212], ["O", 0.1448, 0.197, 0.7494], ["O", 0.572, 0.3192, 0.7387], ["Ti", 0.5721, 0.7725, 0.7665], ["O", 0.6556, 0.1513, 0.6727], ["O", 0.9619, 0.7878, 0.5785], ["Ti", 0.799, 0.4244, 0.9021], ["Ti", 0.4615, 0.8257, 0.6083], ["O", 0.6286, 0.9112, 0.7998], ["O", 0.2943, 0.7124, 0.5297], ["O", 0.357, 0.9203, 0.4974], ["Ti", 0.2521, 0.4709, 0.8836], ["O", 0.4697, 0.095, 0.5238], ["O", 0.1229, 0.6422, 0.6967], ["O", 0.5121, 0.7531, 0.6593], ["O", 0.3276, 0.1491, 0.8933], ["O", 0.2006, 0.2785, 0.681], ["O", 0.5553, 0.074, 0.8912], ["O", 0.9477, 0.2402, 0.9637], ["Ti", 0.4438, 0.0321, 0.7665], ["Ti", 0.9178, 0.203, 0.9134], ["O", 0.9673, 0.2351, 0.6797], ["Ti", 0.1918, 0.9509, 0.7053], ["Ti", 0.2131, 0.7231, 0.6587], ["O", 0.9305, 0.559, 0.7392], ["O", 0.5721, 0.0707, 0.7415], ["O", 0.3838, 0.4128, 0.8896], ["O", 0.3898, 0.1807, 0.6672], ["O", 0.9805, 0.0192, 0.6849], ["O", 0.0423, 0.7226, 0.8308], ["Ti", 0.1266, 0.643, 0.9365], ["O", 0.0158, 0.6591, 0.9704], ["O", 0.3488, 0.3259, 0.5093], ["O", 0.9864, 0.1939, 0.8107], ["O", 0.7981, 0.3471, 0.8074], ["O", 0.0121, 0.1129, 0.527], ["O", 0.3318, 0.7337, 0.6184], ["O", 0.0355, 0.4973, 0.6006], ["Ti", 0.277, 0.1712, 0.7153], ["O", 0.7474, 0.1188, 0.812], ["Ti", 0.0911, 0.864, 0.5982], ["O", 0.8247, 0.9582, 0.7558], ["Ti", 0.5778, 0.944, 0.8573], ["Ti", 0.1173, 0.461, 0.5563], ["O", 0.6438, 0.6191, 0.5093], ["Ti", 0.1241, 0.1744, 0.5514], ["O", 0.6691, 0.2294, 0.5169], ["O", 0.4637, 0.6787, 0.7336], ["O", 0.2384, 0.8145, 0.8027], ["Ti", 0.4367, 0.697, 0.8608], ["O", 0.7487, 0.7795, 0.5361], ["Ti", 0.5462, 0.4421, 0.6184], ["O", 0.2616, 0.1105, 0.585], ["O", 0.4081, 0.2046, 0.7451], ["O", 0.1959, 0.0976, 0.8272], ["O", 0.1842, 0.9115, 0.558], ["O", 0.7057, 0.9232, 0.8823], ["O", 0.902, 0.8389, 0.8863], ["O", 0.0706, 0.1943, 0.8886], ["O", 0.1252, 0.4355, 0.7288], ["O", 0.6423, 0.6657, 0.7984], ["O", 0.0981, 0.7764, 0.9079], ["O", 0.8359, 0.5684, 0.8158], ["O", 0.6213, 0.6292, 0.9833], ["O", 0.2066, 0.0754, 0.6742], ["Ti", 0.8211, 0.9418, 0.9166], ["Ti", 0.0829, 0.0672, 0.7936], ["O", 0.9026, 0.0558, 0.9031], ["O", 0.3061, 0.0275, 0.7382], ["O", 0.226, 0.1226, 0.5101], ["Ti", 0.2539, 0.2072, 0.6295], ["Ti", 0.1884, 0.0997, 0.8842], ["O", 0.8349, 0.1333, 0.6342], ["O", 0.3104, 0.5944, 0.685], ["O", 0.5729, 0.2098, 0.9682], ["O", 0.726, 0.0472, 0.9513], ["Ti", 0.4607, 0.6256, 0.6808], ["O", 0.2372, 0.6299, 0.7743], ["Ti", 0.976, 0.6533, 0.701], ["Ti", 0.6439, 0.1693, 0.9249], ["O", 0.7688, 0.2555, 0.9099], ["O", 0.5536, 0.2781, 0.8864], ["O", 0.5126, 0.5795, 0.8789], ["Ti", 0.5257, 0.2123, 0.6926], ["Ti", 0.7035, 0.029, 0.7719], ["Ti", 0.5218, 0.4289, 0.8672], ["O", 0.6098, 0.1293, 0.5931], ["O", 0.0935, 0.1931, 0.6115], ["O", 0.9362, 0.3428, 0.8835], ["O", 0.4637, 0.0531, 0.8227], ["O", 0.8438, 0.6026, 0.5689], ["O", 0.1445, 0.1156, 0.9736], ["Ti", 0.6527, 0.4227, 0.7086], ["O", 0.6541, 0.7887, 0.7211], ["Ti", 0.2378, 0.529, 0.7316], ["Ti", 0.8827, 0.9245, 0.706], ["O", 0.1213, 0.3186, 0.5388], ["Ti", 0.2031, 0.6846, 0.8324], ["O", 0.5871, 0.9215, 0.6301], ["O", 0.6524, 0.5148, 0.5927], ["Ti", 0.9698, 0.5812, 0.8485], ["Ti", 0.0737, 0.2977, 0.7165], ["Ti", 0.6946, 0.0415, 0.6239], ["Ti", 0.3038, 0.0004, 0.5478], ["Ti", 0.7057, 0.6426, 0.571], ["O", 0.1508, 0.9566, 0.8905], ["Ti", 0.3309, 0.7696, 0.7634], ["O", 0.1546, 0.8698, 0.6533], ["O", 0.7705, 0.9774, 0.5828], ["O", 0.2972, 0.3205, 0.6005], ["O", 0.0138, 0.9686, 0.8244], ["O", 0.766, 0.36, 0.6819], ["O", 0.1196, 0.5813, 0.8759], ["O", 0.5062, 0.829, 0.876], ["Ti", 0.0448, 0.3104, 0.8473], ["Ti", 0.3669, 0.3968, 0.5557], ["Ti", 0.5574, 0.1994, 0.5488], ["O", 0.7909, 0.1655, 0.7367], ["O", 0.4459, 0.8816, 0.7593], ["Ti", 0.8904, 0.4544, 0.7752], ["O", 0.1153, 0.7034, 0.6147], ["Ti", 0.4481, 0.3459, 0.7752], ["O", 0.9394, 0.3266, 0.7505], ["O", 0.0538, 0.5372, 0.5165], ["O", 0.5053, 0.3371, 0.5748], ["Ti", 0.9857, 0.1062, 0.6382], ["O", 0.9425, 0.7928, 0.7119], ["O", 0.685, 0.464, 0.8677], ["O", 0.5414, 0.4454, 0.809], ["O", 0.5824, 0.534, 0.6808], ["O", 0.4983, 0.7296, 0.5699], ["O", 0.3472, 0.4327, 0.7509], ["O", 0.3087, 0.5797, 0.8484], ["O", 0.2976, 0.7635, 0.8761], ["O", 0.0058, 0.9857, 0.6039], ["O", 0.1787, 0.3633, 0.8557], ["O", 0.2689, 0.8109, 0.7113], ["O", 0.8986, 0.9218, 0.5064], ["Ti", 0.6864, 0.5319, 0.8094], ["O", 0.2132, 0.5033, 0.9413], ["O", 0.7635, 0.4553, 0.9527], ["O", 0.3953, 0.9418, 0.5855], ["Ti", 0.0287, 0.8565, 0.863], ["O", 0.4361, 0.5335, 0.6194], ["O", 0.2588, 0.5126, 0.5656], ["Ti", 0.8083, 0.2191, 0.6836], ["O", 0.3876, 0.3683, 0.9795], ["O", 0.1021, 0.9729, 0.7485], ["Ti", 0.8512, 0.8769, 0.5547], ["O", 0.7227, 0.4837, 0.7544], ["O", 0.911, 0.6287, 0.6514], ["O", 0.8681, 0.3787, 0.4983], ["O", 0.859, 0.8804, 0.9732], ["O", 0.4402, 0.7209, 0.8064], ["Ti", 0.3649, 0.6378, 0.567], ["O", 0.7098, 0.7276, 0.6206], ["O", 0.2371, 0.7234, 0.9583], ["O", 0.0054, 0.4529, 0.8176], ["O", 0.4447, 0.5264, 0.5346], ["O", 0.2992, 0.9414, 0.9541], ["Ti", 0.8447, 0.223, 0.788], ["O", 0.8971, 0.5472, 0.8933]]}, "structure_after_r2scan": {"lattice_angstrom": [[12.272, 0.0, 0.0], [0.0, 12.272, 0.0], [0.0, 0.0, 32.102]], "sites_fractional": [["Ga", 0.988, 0.012, 0.4796], ["Ga", 0.2631, 0.2245, 0.4736], ["Ga", 0.9675, 0.4651, 0.4823], ["Ga", 0.2867, 0.7785, 0.477], ["Ga", 0.4746, 0.9931, 0.4728], ["Ga", 0.7689, 0.2788, 0.4781], ["Ga", 0.5265, 0.531, 0.4823], ["Ga", 0.7261, 0.7173, 0.4786], ["Sb", 0.1254, 0.3667, 0.4354], ["Sb", 0.3828, 0.1243, 0.4199], ["Sb", 0.1246, 0.8803, 0.4363], ["Sb", 0.3851, 0.6311, 0.4302], ["Sb", 0.6241, 0.3845, 0.4325], ["Sb", 0.8713, 0.1335, 0.4299], ["Sb", 0.6259, 0.873, 0.4348], ["Sb", 0.8789, 0.6208, 0.4334], ["Ga", 0.0029, 0.2519, 0.3827], ["Ga", 0.2441, 0.9946, 0.3818], ["Ga", 0.0028, 0.7526, 0.3853], ["Ga", 0.2487, 0.4975, 0.3856], ["Ga", 0.5097, 0.2604, 0.3807], ["Ga", 0.7504, 0.0003, 0.3841], ["Ga", 0.5049, 0.7548, 0.3818], ["Ga", 0.7515, 0.5031, 0.3832], ["Sb", 0.125, 0.125, 0.3345], ["Sb", 0.375, 0.375, 0.3345], ["Sb", 0.125, 0.625, 0.3345], ["Sb", 0.375, 0.875, 0.3345], ["Sb", 0.625, 0.125, 0.3345], ["Sb", 0.875, 0.375, 0.3345], ["Sb", 0.625, 0.625, 0.3345], ["Sb", 0.875, 0.875, 0.3345], ["Ga", 0.0, 0.0, 0.2867], ["Ga", 0.25, 0.25, 0.2867], ["Ga", 0.0, 0.5, 0.2867], ["Ga", 0.25, 0.75, 0.2867], ["Ga", 0.5, 0.0, 0.2867], ["Ga", 0.75, 0.25, 0.2867], ["Ga", 0.5, 0.5, 0.2867], ["Ga", 0.75, 0.75, 0.2867], ["Sb", 0.125, 0.375, 0.2389], ["Sb", 0.375, 0.125, 0.2389], ["Sb", 0.125, 0.875, 0.2389], ["Sb", 0.375, 0.625, 0.2389], ["Sb", 0.625, 0.375, 0.2389], ["Sb", 0.875, 0.125, 0.2389], ["Sb", 0.625, 0.875, 0.2389], ["Sb", 0.875, 0.625, 0.2389], ["Ga", 0.0, 0.25, 0.1911], ["Ga", 0.25, 0.0, 0.1911], ["Ga", 0.0, 0.75, 0.1911], ["Ga", 0.25, 0.5, 0.1911], ["Ga", 0.5, 0.25, 0.1911], ["Ga", 0.75, 0.0, 0.1911], ["Ga", 0.5, 0.75, 0.1911], ["Ga", 0.75, 0.5, 0.1911], ["Sb", 0.125, 0.125, 0.1434], ["Sb", 0.375, 0.375, 0.1434], ["Sb", 0.125, 0.625, 0.1434], ["Sb", 0.375, 0.875, 0.1434], ["Sb", 0.625, 0.125, 0.1434], ["Sb", 0.875, 0.375, 0.1434], ["Sb", 0.625, 0.625, 0.1434], ["Sb", 0.875, 0.875, 0.1434], ["Ga", 0.0035, 0.9944, 0.0958], ["Ga", 0.2505, 0.2496, 0.0954], ["Ga", 0.9993, 0.4998, 0.0926], ["Ga", 0.2442, 0.7525, 0.0922], ["Ga", 0.4961, 0.0027, 0.0957], ["Ga", 0.7536, 0.2494, 0.0942], ["Ga", 0.4973, 0.5017, 0.0957], ["Ga", 0.749, 0.7501, 0.0965], ["Sb", 0.1302, 0.3679, 0.0435], ["Sb", 0.3725, 0.1245, 0.0469], ["Sb", 0.1167, 0.8761, 0.0414], ["Sb", 0.3636, 0.6154, 0.0446], ["Sb", 0.6247, 0.3786, 0.0491], ["Sb", 0.8886, 0.1223, 0.0475], ["Sb", 0.6248, 0.8796, 0.0486], ["Sb", 0.8629, 0.6237, 0.0463], ["Ga", 0.0554, 0.1996, 0.9984], ["Ga", 0.2392, 0.0176, 0.9963], ["Ga", 0.9516, 0.7749, 0.9989], ["Ga", 0.282, 0.4561, 0.9941], ["Ga", 0.4788, 0.2755, 0.0046], ["Ga", 0.7687, 0.9875, 0.0032], ["Ga", 0.5351, 0.709, 0.0142], ["Ga", 0.7149, 0.5227, 0.9981], ["O", 0.7851, 0.8877, 0.6643], ["Ti", 0.4475, 0.1588, 0.8624], ["Ti", 0.6698, 0.7834, 0.6584], ["Ti", 0.9761, 0.6039, 0.5879], ["O", 0.428, 0.2732, 0.8213], ["O", 0.5651, 0.3047, 0.6576], ["Ti", 0.2486, 0.8386, 0.9222], ["O", 0.1556, 0.1769, 0.751], ["O", 0.5816, 0.303, 0.7344], ["Ti", 0.5584, 0.7171, 0.7548], ["O", 0.6702, 0.122, 0.6708], ["O", 0.977, 0.7586, 0.5652], ["Ti", 0.7942, 0.4191, 0.8992], ["Ti", 0.4711, 0.8013, 0.6046], ["O", 0.6209, 0.9298, 0.7963], ["O", 0.2962, 0.6941, 0.5256], ["O", 0.3613, 0.905, 0.4942], ["Ti", 0.2515, 0.4609, 0.8851], ["O", 0.4694, 0.0752, 0.5228], ["O", 0.1244, 0.6144, 0.6876], ["O", 0.5158, 0.7263, 0.656], ["O", 0.3266, 0.1429, 0.894], ["O", 0.2052, 0.2407, 0.6796], ["O", 0.5533, 0.0648, 0.8908], ["O", 0.9531, 0.2507, 0.9616], ["Ti", 0.4681, 0.9856, 0.7682], ["Ti", 0.9181, 0.2043, 0.9127], ["O", 0.9765, 0.1905, 0.681], ["Ti", 0.1667, 0.9202, 0.7018], ["Ti", 0.2144, 0.6957, 0.6506], ["O", 0.9273, 0.5197, 0.7232], ["O", 0.5716, 0.0653, 0.7386], ["O", 0.3836, 0.4045, 0.8866], ["O", 0.4022, 0.1493, 0.6638], ["O", 0.0067, 0.967, 0.6843], ["O", 0.0296, 0.7104, 0.8309], ["Ti", 0.1244, 0.6357, 0.9357], ["O", 0.0053, 0.6682, 0.9619], ["O", 0.3447, 0.3084, 0.5109], ["O", 0.9955, 0.1854, 0.811], ["O", 0.8024, 0.3384, 0.8012], ["O", 0.0171, 0.0888, 0.5279], ["O", 0.3422, 0.7082, 0.6142], ["O", 0.0417, 0.4723, 0.6059], ["Ti", 0.2851, 0.1393, 0.7185], ["O", 0.76, 0.1091, 0.8097], ["Ti", 0.0974, 0.8348, 0.5902], ["O", 0.8224, 0.9403, 0.7505], ["Ti", 0.5856, 0.9393, 0.8542], ["Ti", 0.1217, 0.4363, 0.5619], ["O", 0.645, 0.6058, 0.5054], ["Ti", 0.1298, 0.1505, 0.5515], ["O", 0.6707, 0.2087, 0.5141], ["O", 0.4887, 0.615, 0.7253], ["O", 0.2276, 0.7925, 0.8075], ["Ti", 0.445, 0.6822, 0.8546], ["O", 0.7561, 0.7599, 0.5339], ["Ti", 0.5615, 0.415, 0.6146], ["O", 0.274, 0.0901, 0.5834], ["O", 0.407, 0.2147, 0.7366], ["O", 0.1924, 0.0808, 0.8353], ["O", 0.1913, 0.8962, 0.5537], ["O", 0.7177, 0.9274, 0.878], ["O", 0.913, 0.8344, 0.8931], ["O", 0.0711, 0.1939, 0.8895], ["O", 0.133, 0.4092, 0.7235], ["O", 0.6399, 0.6447, 0.7958], ["O", 0.1267, 0.7548, 0.8946], ["O", 0.8433, 0.5543, 0.8069], ["O", 0.6211, 0.6298, 0.9826], ["O", 0.227, 0.0357, 0.6772], ["Ti", 0.8225, 0.9426, 0.9175], ["Ti", 0.0943, 0.0572, 0.7969], ["O", 0.9087, 0.0551, 0.9066], ["O", 0.3343, 0.0156, 0.7462], ["O", 0.2288, 0.107, 0.5089], ["Ti", 0.2724, 0.1798, 0.6301], ["Ti", 0.1835, 0.0945, 0.8955], ["O", 0.8474, 0.0963, 0.6335], ["O", 0.3156, 0.5751, 0.6782], ["O", 0.5719, 0.2073, 0.9667], ["O", 0.7223, 0.0413, 0.9508], ["Ti", 0.4658, 0.5917, 0.6685], ["O", 0.2364, 0.6139, 0.7637], ["Ti", 0.9776, 0.6276, 0.6915], ["Ti", 0.6421, 0.163, 0.924], ["O", 0.7675, 0.2501, 0.9095], ["O", 0.5536, 0.2652, 0.8837], ["O", 0.5118, 0.5615, 0.8706], ["Ti", 0.5326, 0.1881, 0.6911], ["Ti", 0.7116, 0.0277, 0.7673], ["Ti", 0.5187, 0.4049, 0.8598], ["O", 0.6194, 0.1045, 0.5907], ["O", 0.1011, 0.1507, 0.6121], ["O", 0.9322, 0.3378, 0.8794], ["O", 0.4579, 0.0386, 0.8234], ["O", 0.8457, 0.577, 0.5631], ["O", 0.1512, 0.1141, 0.9652], ["Ti", 0.6636, 0.3996, 0.7023], ["O", 0.6599, 0.7566, 0.7158], ["Ti", 0.2424, 0.5093, 0.7245], ["Ti", 0.8886, 0.8869, 0.7051], ["O", 0.1163, 0.2971, 0.5424], ["Ti", 0.1948, 0.686, 0.8473], ["O", 0.5966, 0.8954, 0.629], ["O", 0.6577, 0.4855, 0.5837], ["Ti", 0.9658, 0.5704, 0.844], ["Ti", 0.0828, 0.2701, 0.7147], ["Ti", 0.7024, 0.0144, 0.6212], ["Ti", 0.3156, 0.9836, 0.5449], ["Ti", 0.7066, 0.6198, 0.5651], ["O", 0.1453, 0.9472, 0.897], ["Ti", 0.3083, 0.7469, 0.7646], ["O", 0.1548, 0.8373, 0.6463], ["O", 0.7759, 0.9521, 0.5796], ["O", 0.3016, 0.2992, 0.6019], ["O", 0.0089, 0.9588, 0.8246], ["O", 0.778, 0.3327, 0.6771], ["O", 0.1096, 0.561, 0.8774], ["O", 0.5265, 0.8109, 0.8643], ["Ti", 0.0477, 0.3058, 0.8452], ["Ti", 0.3735, 0.3771, 0.5563], ["Ti", 0.5631, 0.1756, 0.5469], ["O", 0.7965, 0.1513, 0.7355], ["O", 0.4543, 0.8388, 0.753], ["Ti", 0.8984, 0.4394, 0.7688], ["O", 0.1313, 0.675, 0.6038], ["Ti", 0.4535, 0.3353, 0.7698], ["O", 0.9489, 0.3053, 0.7477], ["O", 0.0452, 0.5274, 0.5285], ["O", 0.511, 0.3108, 0.5721], ["Ti", 0.996, 0.0667, 0.6376], ["O", 0.9485, 0.7578, 0.7162], ["O", 0.6835, 0.4468, 0.8617], ["O", 0.5493, 0.432, 0.8019], ["O", 0.5972, 0.5037, 0.6687], ["O", 0.5049, 0.7056, 0.5656], ["O", 0.3549, 0.4266, 0.7473], ["O", 0.2995, 0.5786, 0.8514], ["O", 0.3234, 0.762, 0.8812], ["O", 0.0019, 0.9475, 0.6009], ["O", 0.1822, 0.3547, 0.855], ["O", 0.2551, 0.7947, 0.7121], ["O", 0.8952, 0.9086, 0.5017], ["Ti", 0.6899, 0.5118, 0.8034], ["O", 0.2151, 0.502, 0.9426], ["O", 0.7574, 0.4546, 0.9494], ["O", 0.4035, 0.9165, 0.5822], ["Ti", 0.0262, 0.8502, 0.862], ["O", 0.4446, 0.5023, 0.6154], ["O", 0.2638, 0.4922, 0.566], ["Ti", 0.8149, 0.1903, 0.6805], ["O", 0.3841, 0.3624, 0.9779], ["O", 0.1225, 0.9596, 0.7532], ["Ti", 0.861, 0.8573, 0.5503], ["O", 0.7255, 0.469, 0.7475], ["O", 0.9234, 0.6374, 0.6398], ["O", 0.868, 0.369, 0.5007], ["O", 0.8552, 0.8803, 0.974], ["O", 0.4275, 0.6879, 0.7989], ["Ti", 0.3667, 0.6182, 0.5619], ["O", 0.7076, 0.6946, 0.6161], ["O", 0.2226, 0.7281, 0.9603], ["O", 0.011, 0.4414, 0.8123], ["O", 0.4459, 0.506, 0.531], ["O", 0.3088, 0.9413, 0.954], ["Ti", 0.8551, 0.2123, 0.7858], ["O", 0.8843, 0.5429, 0.8875]]}, "definitions": "The barrier for holes is the channel's valence edge less the insulator's, and that for electrons is the insulator's conduction edge less the channel's. By our own rule, the glass's valence edge passes over one filled level for every 20 anions, which in oxides usually puts it 0.2 to 0.7 eV under the highest, and with nitrogen can put it further. Its conduction edge passes over up to as many empty levels that are spread over fewer than ten atoms.", "run_times": ["r²SCAN and HSE06 on the channel's crystal in our DFT code (8 atoms): 64 s on 16 vCPUs (AMD EPYC).", "melt, quench and vibrations of the glass with PET-MAD, 6 runs (105 atoms): 1,273 to 3,228 s each on 4 vCPUs (AMD EPYC, Intel Xeon).", "r²SCAN relaxation of the glass in our DFT code, 6 runs (105 atoms): 143 to 1,404 s each on 16 vCPUs (AMD EPYC, Intel Xeon).", "levels of the glass in our DFT code, once with HSE06 and twice with dielectric-dependent PBE0, 6 runs (105 atoms): 282 to 732 s each on 16 vCPUs (AMD EPYC).", "melt and quench of the insulator on the channel with PET-MAD, 10 runs (256 atoms): 1,123 to 1,910 s each on 16 vCPUs (AMD EPYC).", "r²SCAN relaxation of the stack in our DFT code, 10 runs (256 atoms): 368 to 821 s each on 16 vCPUs (AMD EPYC, Intel Xeon)."]}